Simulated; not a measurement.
{"formula": "SrAlF6", "space_group": "R-3m", "property": "plasma frequency and Fermi velocity", "method": {"name": "r²SCAN", "program": "The DFT code and BoltzTraP2 26.3.1", "known_error": "In our tests on 28 metals, its plasma frequencies missed the measured ones by 13% in the median and were mostly too high, most of all in the magnets Fe and FeSn, at 1.7 and 2.6 times the measured."}, "notes": ["BoltzTraP2 interpolated the bands from 688 irreducible k-points. The sums over the Fermi surface are at 300 K, without spin–orbit coupling. The plasma frequency is Drude's, unscreened. All electrons are taken to have one mean free path λ, which isn't calculated. Correlations that make electrons heavier are left out.", "These are the figures of the magnetic order that is given, and can change much with that order.", "The remaining notes are on the crystal's structure and ground state.", "r²SCAN can give a metal moments that are too large, or that the real one lacks, and can choose the wrong order."], "caution": "The crystal's structure or ground state is in some doubt; see the notes after the results.", "structure": {"cell": {"a": 6.955, "c": 6.902}, "sites": [["Sr", "3a", 0, 0, 0], ["Al", "3b", 0, 0, 0.5], ["F", "18h", 0.1184, 0.8816, 0.6577]], "relaxed_in": "r²SCAN", "starting_structure": "a calculated one from the Alexandria database"}, "values": {"plasma_frequency_eV": 1.12, "rms_fermi_velocity_1e5_m_per_s": 1.06, "resistivity_times_mean_free_path_1e-16_ohm_m2": 51.6, "lowest_plasma_frequency_eV": 0.51, "highest_plasma_frequency_eV": 1.33, "resistivity_times_mean_free_path_along_best_axis_1e-16_ohm_m2": 38.7, "resistivity_times_mean_free_path_along_worst_axis_1e-16_ohm_m2": 156, "spin_polarisation_of_current_percent": -100}, "ground_state": {"method": "r²SCAN", "program": "dft", "energy_above_hull_meV_per_atom": 94, "magnetic_order": "ferromagnetic", "kind_of_order_is_decided_in_this_method": false}, "notes_on_the_results": {"notes": ["The plasma frequency is 1.33 eV in the ab plane and 0.51 along c, with a root mean square of 1.12.", "The resistivity times λ is 38.7 × 10⁻¹⁶ Ω m² in the ab plane and 156 along c, with a harmonic mean of 51.6.", "The mean plasma frequency is 0.00 eV for the majority spin and 1.12 eV for the minority spin, which add in squares. In these sums the two spins have 0.00 and 0.52 states per eV and atom. With one relaxation time, the current's spin polarisation is 100%, in favour of the minority spin.", "The remaining notes are on the crystal's structure and ground state.", "The magnetic order is undecided, since the lowest states are too close to rank with confidence.", "The crystal's carriers and moments are those of holes in its anions' p bands. A functional without exact exchange spreads such holes too far, and so can a hybrid on the same symmetric structure. A real crystal would probably trap them, on single anions or in bonds between two, and not be a magnetic metal."]}, "run_times": {"this_property": ["r²SCAN single point with band energies, 5 runs (8 atoms, 1,024 k-points, spin-polarised): from 10 s (bands at 116 k-points) to 15 s (bands at 320 k-points) on 16 vCPUs (AMD EPYC), summing to 65 s.", "BoltzTraP2, band interpolation and Boltzmann transport, 3 runs (8 atoms, 5 bands): from 3 s (116 irreducible k-points) to 5 s (688 irreducible k-points) on 4 vCPUs (AMD EPYC), summing to 12 s.", "Together these used 18 vCPU-minutes."]}}